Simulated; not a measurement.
{"material": "amorphous Zn₀.₆Zr₀.₄O₁.₄ on 4H-SiC", "family": "amorphous insulators on GaN and silicon carbide", "design": {"channel": "4H-SiC", "host": "Zn", "guest": "Zr", "share": 0.4, "nitrogen": 0}, "what": "one periodic stack of amorphous Zn₀.₆Zr₀.₄O₁.₄ and 4H-SiC(0001), with two interfaces", "formula": "Zn27Zr18C120H24O75Si120", "method": "Quenched from the melt with the learned potential PET-MAD, and partly relaxed in r²SCAN with the channel's inner planes held. The barriers use this stack's line-up, HSE06 edges for the channel, and dielectric-dependent PBE0 edges for the vibrating glass. The channel is two mirrored halves, whose backs are capped with hydrogen and face each other across a gap.", "check_against_measurements": {"summary": "Barriers for holes were compared with 18 photoemission values from three groups, mostly of simple oxides on GaN. A change of insulator within one group's values was 0.63 eV off, against 1.03 eV for predicting no change, but among the metal oxides alone it was hardly better than predicting no change. Barriers for electrons failed the same check (1.6 eV off, no better than no change), and oxynitrides, the interface's own dipole and the other properties are unchecked.", "properties": {"barrier for holes": {"bar": "missed, with an error in a change of 0.63 eV, where 0.5 was allowed and predicting no change gives 1.03", "least_change_taken_as_resolved": "0.65 eV"}}, "failed": {"barrier for electrons": "an error in a change of 1.63 eV, against a bar of 0.50 and 1.60 for predicting no change"}}, "known_limit": "Against 12 measured cases on GaN and SiC, ten of this method's conduction edges were within about 0.8 eV, as often high as low. MgO's was about 3 eV too low, and that of an oxide of Al and Ti 1.5 eV too high. So a change in the barrier for electrons between insulators was no better than predicting none.", "caveats": ["By our own rule, a cell is partly crystallised if its cations' strongest Bragg peak is over half a perfect crystal's. Glassy ones have 0.15 to 0.4 of it, and some lie between.", "The hybrid's gaps of these glasses can miss those of real films by about 2 eV either way. Silica's is 9.9 eV against a measured 8.9 (Afanas'ev and Stesmans, 2000), and MgO's barriers on GaN are 2.3 eV for holes and 0.1 for electrons, against a measured 1.2 and 2.8 (Supardan and colleagues, 2019)."], "quench_ps": 14.1, "partly_crystallised": false, "strongest_bragg_peak_of_the_cations": 0.309, "barriers_ev": {"electrons": -0.643, "holes": 2.092}, "r2scan_gap_at_one_k_point_ev": 1.906, "largest_force_left_ev_angstrom": 0.512, "structure_from_learned_potential": {"lattice_angstrom": [[9.228, 5.328, 0.0], [-9.228, 5.328, 0.0], [0.0, 0.0, 46.066]], "sites_fractional": [["Si", 0.0023, 0.5072, 0.5953], ["Si", 0.1668, 0.8415, 0.5958], ["Si", 0.0019, 0.0075, 0.5952], ["Si", 0.168, 0.3404, 0.5955], ["Si", 0.3372, 0.672, 0.5963], ["Si", 0.3345, 0.1709, 0.5955], ["Si", 0.5006, 0.5061, 0.5953], ["Si", 0.6667, 0.8371, 0.5937], ["Si", 0.5005, 0.0004, 0.5958], ["Si", 0.6649, 0.3369, 0.5958], ["Si", 0.8314, 0.6704, 0.5948], ["Si", 0.8327, 0.1761, 0.5956], ["C", 0.1696, 0.6736, 0.5825], ["C", 0.3344, 0.0043, 0.5817], ["C", 0.1686, 0.1724, 0.5819], ["C", 0.3344, 0.5051, 0.5815], ["C", 0.5, 0.8356, 0.5809], ["C", 0.4998, 0.3379, 0.5819], ["C", 0.6669, 0.6703, 0.5807], ["C", 0.8347, 0.0072, 0.5819], ["C", 0.6653, 0.171, 0.5817], ["C", 0.8334, 0.5032, 0.5819], ["C", 0.9989, 0.8382, 0.5816], ["C", 0.001, 0.3398, 0.5816], ["Si", 0.1675, 0.668, 0.5409], ["Si", 0.3335, 0.0006, 0.5407], ["Si", 0.1671, 0.1677, 0.5406], ["Si", 0.3335, 0.501, 0.5406], ["Si", 0.4994, 0.8334, 0.5403], ["Si", 0.4998, 0.3338, 0.5406], ["Si", 0.6666, 0.667, 0.5401], ["Si", 0.8337, 0.0015, 0.5405], ["Si", 0.6663, 0.1674, 0.5407], ["Si", 0.8332, 0.5001, 0.5406], ["Si", 0.9997, 0.8342, 0.5405], ["Si", 0.0, 0.3345, 0.5406], ["C", 0.1667, 0.5, 0.5267], ["C", 0.3333, 0.8333, 0.5267], ["C", 0.1667, 1.0, 0.5267], ["C", 0.3333, 0.3333, 0.5267], ["C", 0.5, 0.6667, 0.5267], ["C", 0.5, 0.1667, 0.5267], ["C", 0.6667, 0.5, 0.5267], ["C", 0.8333, 0.8333, 0.5267], ["C", 0.6667, 1.0, 0.5267], ["C", 0.8333, 0.3333, 0.5267], ["C", 0.0, 0.6667, 0.5267], ["C", 0.0, 0.1667, 0.5267], ["Si", 0.1667, 0.5, 0.4856], ["Si", 0.3333, 0.8333, 0.4856], ["Si", 0.1667, 1.0, 0.4856], ["Si", 0.3333, 0.3333, 0.4856], ["Si", 0.5, 0.6667, 0.4856], ["Si", 0.5, 0.1667, 0.4856], ["Si", 0.6667, 0.5, 0.4856], ["Si", 0.8333, 0.8333, 0.4856], ["Si", 0.6667, 1.0, 0.4856], ["Si", 0.8333, 0.3333, 0.4856], ["Si", 0.0, 0.6667, 0.4856], ["Si", 0.0, 0.1667, 0.4856], ["C", 0.1667, 0.6667, 0.4719], ["C", 0.3333, 0.0, 0.4719], ["C", 0.1667, 0.1667, 0.4719], ["C", 0.3333, 0.5, 0.4719], ["C", 0.5, 0.8333, 0.4719], ["C", 0.5, 0.3333, 0.4719], ["C", 0.6667, 0.6667, 0.4719], ["C", 0.8333, 0.0, 0.4719], ["C", 0.6667, 0.1667, 0.4719], ["C", 0.8333, 0.5, 0.4719], ["C", 0.0, 0.8333, 0.4719], ["C", 0.0, 0.3333, 0.4719], ["Si", 0.1667, 0.6667, 0.4309], ["Si", 0.3333, 0.0, 0.4309], ["Si", 0.1667, 0.1667, 0.4309], ["Si", 0.3333, 0.5, 0.4309], ["Si", 0.5, 0.8333, 0.4309], ["Si", 0.5, 0.3333, 0.4309], ["Si", 0.6667, 0.6667, 0.4309], ["Si", 0.8333, 0.0, 0.4309], ["Si", 0.6667, 0.1667, 0.4309], ["Si", 0.8333, 0.5, 0.4309], ["Si", 0.0, 0.8333, 0.4309], ["Si", 0.0, 0.3333, 0.4309], ["C", 1.0, 0.5, 0.4174], ["C", 0.1667, 0.8333, 0.4174], ["C", 0.0, 0.0, 0.4174], ["C", 0.1667, 0.3333, 0.4174], ["C", 0.3333, 0.6667, 0.4174], ["C", 0.3333, 0.1667, 0.4174], ["C", 0.5, 0.5, 0.4174], ["C", 0.6667, 0.8333, 0.4174], ["C", 0.5, 1.0, 0.4174], ["C", 0.6667, 0.3333, 0.4174], ["C", 0.8333, 0.6667, 0.4174], ["C", 0.8333, 0.1667, 0.4174], ["Si", 1.0, 0.5, 0.3763], ["Si", 0.1667, 0.8333, 0.3763], ["Si", 0.0, 0.0, 0.3763], ["Si", 0.1667, 0.3333, 0.3763], ["Si", 0.3333, 0.6667, 0.3763], ["Si", 0.3333, 0.1667, 0.3763], ["Si", 0.5, 0.5, 0.3763], ["Si", 0.6667, 0.8333, 0.3763], ["Si", 0.5, 1.0, 0.3763], ["Si", 0.6667, 0.3333, 0.3763], ["Si", 0.8333, 0.6667, 0.3763], ["Si", 0.8333, 0.1667, 0.3763], ["C", 0.1667, 0.6667, 0.3626], ["C", 0.3333, 0.0, 0.3626], ["C", 0.1667, 0.1667, 0.3626], ["C", 0.3333, 0.5, 0.3626], ["C", 0.5, 0.8333, 0.3626], ["C", 0.5, 0.3333, 0.3626], ["C", 0.6667, 0.6667, 0.3626], ["C", 0.8333, 0.0, 0.3626], ["C", 0.6667, 0.1667, 0.3626], ["C", 0.8333, 0.5, 0.3626], ["C", 0.0, 0.8333, 0.3626], ["C", 0.0, 0.3333, 0.3626], ["H", 0.1667, 0.6667, 0.3393], ["H", 0.3333, 0.0, 0.3393], ["H", 0.1667, 0.1667, 0.3393], ["H", 0.3333, 0.5, 0.3393], ["H", 0.5, 0.8333, 0.3393], ["H", 0.5, 0.3333, 0.3393], ["H", 0.6667, 0.6667, 0.3393], ["H", 0.8333, 0.0, 0.3393], ["H", 0.6667, 0.1667, 0.3393], ["H", 0.8333, 0.5, 0.3393], ["H", 0.0, 0.8333, 0.3393], ["H", 0.0, 0.3333, 0.3393], ["Si", 0.0032, 0.5069, 0.9988], ["Si", 0.1701, 0.8355, 0.9996], ["Si", 0.004, 0.0051, 0.9999], ["Si", 0.1674, 0.3367, 0.0001], ["Si", 0.3364, 0.6691, 0.002], ["Si", 0.3359, 0.1698, 1.0], ["Si", 0.4982, 0.501, 0.9993], ["Si", 0.6642, 0.8367, 0.0002], ["Si", 0.5025, 0.005, 0.9999], ["Si", 0.6708, 0.3391, 0.0], ["Si", 0.8345, 0.6722, 0.9987], ["Si", 0.8323, 0.1689, 0.9998], ["C", 0.168, 0.6695, 0.014], ["C", 0.3346, 0.0026, 0.0134], ["C", 0.1687, 0.1702, 0.0134], ["C", 0.3335, 0.5003, 0.0143], ["C", 0.5017, 0.8383, 0.0143], ["C", 0.5019, 0.3362, 0.0133], ["C", 0.6665, 0.6693, 0.0125], ["C", 0.835, 0.0022, 0.0132], ["C", 0.6683, 0.1709, 0.0138], ["C", 0.8367, 0.5066, 0.0128], ["C", 0.0023, 0.8369, 0.0127], ["C", 0.0002, 0.3373, 0.0127], ["Si", 0.1664, 0.667, 0.0547], ["Si", 0.3335, 0.0003, 0.0545], ["Si", 0.167, 0.1672, 0.0546], ["Si", 0.3333, 0.4996, 0.0549], ["Si", 0.5005, 0.8345, 0.055], ["Si", 0.5003, 0.3338, 0.0544], ["Si", 0.6666, 0.6669, 0.0542], ["Si", 0.8336, 0.0002, 0.0545], ["Si", 0.6669, 0.1674, 0.0546], ["Si", 0.8341, 0.5014, 0.0542], ["Si", 0.0003, 0.8338, 0.0543], ["Si", 1.0, 0.3343, 0.0542], ["C", 0.1667, 0.5, 0.0682], ["C", 0.3333, 0.8333, 0.0682], ["C", 0.1667, 1.0, 0.0682], ["C", 0.3333, 0.3333, 0.0682], ["C", 0.5, 0.6667, 0.0682], ["C", 0.5, 0.1667, 0.0682], ["C", 0.6667, 0.5, 0.0682], ["C", 0.8333, 0.8333, 0.0682], ["C", 0.6667, 1.0, 0.0682], ["C", 0.8333, 0.3333, 0.0682], ["C", 0.0, 0.6667, 0.0682], ["C", 0.0, 0.1667, 0.0682], ["Si", 0.1667, 0.5, 0.1093], ["Si", 0.3333, 0.8333, 0.1093], ["Si", 0.1667, 1.0, 0.1093], ["Si", 0.3333, 0.3333, 0.1093], ["Si", 0.5, 0.6667, 0.1093], ["Si", 0.5, 0.1667, 0.1093], ["Si", 0.6667, 0.5, 0.1093], ["Si", 0.8333, 0.8333, 0.1093], ["Si", 0.6667, 1.0, 0.1093], ["Si", 0.8333, 0.3333, 0.1093], ["Si", 0.0, 0.6667, 0.1093], ["Si", 0.0, 0.1667, 0.1093], ["C", 0.1667, 0.6667, 0.123], ["C", 0.3333, 0.0, 0.123], ["C", 0.1667, 0.1667, 0.123], ["C", 0.3333, 0.5, 0.123], ["C", 0.5, 0.8333, 0.123], ["C", 0.5, 0.3333, 0.123], ["C", 0.6667, 0.6667, 0.123], ["C", 0.8333, 0.0, 0.123], ["C", 0.6667, 0.1667, 0.123], ["C", 0.8333, 0.5, 0.123], ["C", 0.0, 0.8333, 0.123], ["C", 0.0, 0.3333, 0.123], ["Si", 0.1667, 0.6667, 0.164], ["Si", 0.3333, 0.0, 0.164], ["Si", 0.1667, 0.1667, 0.164], ["Si", 0.3333, 0.5, 0.164], ["Si", 0.5, 0.8333, 0.164], ["Si", 0.5, 0.3333, 0.164], ["Si", 0.6667, 0.6667, 0.164], ["Si", 0.8333, 0.0, 0.164], ["Si", 0.6667, 0.1667, 0.164], ["Si", 0.8333, 0.5, 0.164], ["Si", 0.0, 0.8333, 0.164], ["Si", 0.0, 0.3333, 0.164], ["C", 1.0, 0.5, 0.1775], ["C", 0.1667, 0.8333, 0.1775], ["C", 0.0, 0.0, 0.1775], ["C", 0.1667, 0.3333, 0.1775], ["C", 0.3333, 0.6667, 0.1775], ["C", 0.3333, 0.1667, 0.1775], ["C", 0.5, 0.5, 0.1775], ["C", 0.6667, 0.8333, 0.1775], ["C", 0.5, 1.0, 0.1775], ["C", 0.6667, 0.3333, 0.1775], ["C", 0.8333, 0.6667, 0.1775], ["C", 0.8333, 0.1667, 0.1775], ["Si", 1.0, 0.5, 0.2186], ["Si", 0.1667, 0.8333, 0.2186], ["Si", 0.0, 0.0, 0.2186], ["Si", 0.1667, 0.3333, 0.2186], ["Si", 0.3333, 0.6667, 0.2186], ["Si", 0.3333, 0.1667, 0.2186], ["Si", 0.5, 0.5, 0.2186], ["Si", 0.6667, 0.8333, 0.2186], ["Si", 0.5, 1.0, 0.2186], ["Si", 0.6667, 0.3333, 0.2186], ["Si", 0.8333, 0.6667, 0.2186], ["Si", 0.8333, 0.1667, 0.2186], ["C", 0.1667, 0.6667, 0.2323], ["C", 0.3333, 0.0, 0.2323], ["C", 0.1667, 0.1667, 0.2323], ["C", 0.3333, 0.5, 0.2323], ["C", 0.5, 0.8333, 0.2323], ["C", 0.5, 0.3333, 0.2323], ["C", 0.6667, 0.6667, 0.2323], ["C", 0.8333, 0.0, 0.2323], ["C", 0.6667, 0.1667, 0.2323], ["C", 0.8333, 0.5, 0.2323], ["C", 0.0, 0.8333, 0.2323], ["C", 0.0, 0.3333, 0.2323], ["H", 0.1667, 0.6667, 0.2556], ["H", 0.3333, 0.0, 0.2556], ["H", 0.1667, 0.1667, 0.2556], ["H", 0.3333, 0.5, 0.2556], ["H", 0.5, 0.8333, 0.2556], ["H", 0.5, 0.3333, 0.2556], ["H", 0.6667, 0.6667, 0.2556], ["H", 0.8333, 0.0, 0.2556], ["H", 0.6667, 0.1667, 0.2556], ["H", 0.8333, 0.5, 0.2556], ["H", 0.0, 0.8333, 0.2556], ["H", 0.0, 0.3333, 0.2556], ["O", 0.1513, 0.8492, 0.6311], ["Zr", 0.5196, 0.2247, 0.7191], ["O", 0.1608, 0.2196, 0.9127], ["O", 0.2504, 0.7079, 0.7403], ["O", 0.8315, 0.1624, 0.9644], ["O", 0.6174, 0.1361, 0.9103], ["Zn", 0.6366, 0.7308, 0.7521], ["O", 0.3865, 0.8439, 0.9179], ["O", 0.6125, 0.2893, 0.8555], ["O", 0.0112, 0.0099, 0.9634], ["Zn", 0.1099, 0.4981, 0.8845], ["O", 0.43, 0.9298, 0.8579], ["Zn", 0.4776, 0.2514, 0.8234], ["O", 0.4228, 0.386, 0.8071], ["O", 0.7563, 0.4656, 0.9028], ["Zn", 0.6534, 0.0417, 0.7014], ["Zn", 0.8194, 0.3253, 0.6615], ["O", 0.5003, 0.989, 0.6306], ["Zn", 0.5729, 0.4195, 0.8825], ["Zn", 0.4825, 0.3995, 0.7678], ["Zn", 0.5224, 0.2134, 0.9414], ["O", 0.1816, 0.2061, 0.6907], ["O", 0.4824, 0.0385, 0.7389], ["O", 0.3454, 0.6684, 0.6323], ["O", 0.4436, 0.3026, 0.9139], ["O", 0.0114, 0.5204, 0.6315], ["O", 0.3419, 0.5464, 0.6844], ["O", 0.16, 0.9069, 0.7372], ["O", 0.2915, 0.1107, 0.8441], ["Zn", 0.4119, 0.0129, 0.8939], ["O", 0.9493, 0.3235, 0.9066], ["O", 0.1752, 0.8332, 0.9636], ["O", 0.6564, 0.338, 0.6318], ["O", 0.9426, 0.0208, 0.7262], ["Zr", 0.1233, 0.0712, 0.7455], ["O", 0.1004, 0.8086, 0.838], ["Zr", 0.9836, 0.1969, 0.9334], ["Zn", 0.2791, 0.1863, 0.884], ["Zn", 0.3204, 0.9375, 0.8251], ["O", 0.6359, 0.2057, 0.6848], ["O", 0.3362, 0.1685, 0.9642], ["O", 0.4686, 0.8555, 0.6924], ["Zn", 0.1808, 0.0039, 0.9431], ["O", 0.4916, 0.3737, 0.6933], ["Zr", 0.2888, 0.4221, 0.8333], ["O", 0.1349, 0.3041, 0.7414], ["O", 0.7396, 0.9427, 0.6825], ["O", 0.3394, 0.6677, 0.9672], ["Zn", 0.7783, 0.9528, 0.8756], ["Zn", 0.9599, 0.2028, 0.7123], ["O", 0.8254, 0.5174, 0.6778], ["Zn", 0.4143, 0.7476, 0.8751], ["Zr", 0.0793, 0.0133, 0.8299], ["Zr", 0.1727, 0.0621, 0.6635], ["O", 0.219, 0.988, 0.9023], ["O", 0.5974, 0.8738, 0.7699], ["Zn", 0.8291, 0.8458, 0.9459], ["Zn", 0.9323, 0.2449, 0.8312], ["O", 0.6671, 0.8393, 0.629], ["O", 0.3456, 0.2336, 0.7409], ["Zn", 0.8342, 0.8368, 0.7043], ["Zr", 0.6392, 0.4993, 0.6617], ["O", 0.6808, 0.3503, 0.9646], ["Zn", 0.4918, 0.1329, 0.6523], ["Zr", 0.9954, 0.6938, 0.6591], ["Zr", 0.1615, 0.4921, 0.6597], ["Zr", 0.0885, 0.6021, 0.8189], ["Zn", 0.1234, 0.7573, 0.764], ["O", 0.9128, 0.9305, 0.8542], ["O", 0.1554, 0.4671, 0.8023], ["O", 0.7773, 0.1287, 0.8589], ["Zr", 0.7807, 0.3132, 0.8822], ["O", 0.525, 0.1069, 0.8036], ["O", 0.8355, 0.6807, 0.9624], ["O", 0.5119, 0.5178, 0.6307], ["O", 0.3358, 0.0489, 0.6872], ["Zr", 0.2888, 0.8483, 0.7079], ["O", 0.1679, 0.3546, 0.6307], ["Zn", 0.1077, 0.8112, 0.8792], ["O", 0.5951, 0.8302, 0.8941], ["O", 0.2667, 0.7781, 0.7983], ["Zr", 0.3331, 0.4027, 0.9322], ["O", 0.2612, 0.5944, 0.8522], ["O", 0.965, 0.5957, 0.7843], ["O", 0.5137, 0.015, 0.9646], ["O", 0.6512, 0.672, 0.6816], ["O", 0.8318, 0.1851, 0.6311], ["O", 0.0804, 0.654, 0.9024], ["O", 0.9943, 0.3443, 0.6827], ["O", 0.8254, 0.6606, 0.6305], ["Zr", 0.6055, 0.9497, 0.9312], ["O", 0.0109, 0.5253, 0.9628], ["Zn", 0.6041, 0.0861, 0.8397], ["Zn", 0.8062, 0.5584, 0.757], ["O", 0.3334, 0.1659, 0.6315], ["O", 0.6407, 0.3656, 0.7527], ["O", 0.2621, 0.5324, 0.9154], ["O", 0.1588, 0.6828, 0.6804], ["O", 0.1626, 0.3304, 0.9639], ["Zn", 0.8374, 0.022, 0.6475], ["Zn", 0.3926, 0.7657, 0.7687], ["Zn", 0.0357, 0.3235, 0.773], ["O", 0.4801, 0.4928, 0.964], ["O", 0.0741, 0.029, 0.7874], ["O", 0.6594, 0.8433, 0.9642], ["O", 0.8328, 0.9972, 0.919], ["O", 0.109, 0.2294, 0.8375], ["O", 0.9544, 0.4387, 0.85], ["Zn", 0.8356, 0.5141, 0.9418], ["O", 0.8518, 0.2095, 0.7922], ["O", 0.777, 0.165, 0.7338], ["Zr", 0.327, 0.4, 0.7146], ["O", 0.7976, 0.7177, 0.7418], ["Zr", 0.2096, 0.6805, 0.9375], ["Zr", 0.6579, 0.0903, 0.7689], ["Zr", 0.5285, 0.7491, 0.664], ["O", 0.4036, 0.4264, 0.8679], ["O", 0.013, 0.866, 0.6809], ["O", 0.0083, 0.0224, 0.6312], ["O", 0.4576, 0.5447, 0.7464]]}, "structure_after_r2scan": {"lattice_angstrom": [[9.228, 5.328, 0.0], [-9.228, 5.328, 0.0], [0.0, 0.0, 46.066]], "sites_fractional": [["Si", 0.0011, 0.5016, 0.5949], ["Si", 0.1659, 0.8369, 0.5955], ["Si", 0.0014, 0.0023, 0.5948], ["Si", 0.1665, 0.3346, 0.5948], ["Si", 0.3345, 0.666, 0.5955], ["Si", 0.3335, 0.1662, 0.5953], ["Si", 0.5001, 0.5025, 0.5956], ["Si", 0.6657, 0.8336, 0.5943], ["Si", 0.4986, 0.9961, 0.5952], ["Si", 0.6638, 0.332, 0.5957], ["Si", 0.8311, 0.6654, 0.595], ["Si", 0.8312, 0.171, 0.5952], ["C", 0.1681, 0.6694, 0.5823], ["C", 0.333, 0.0003, 0.5815], ["C", 0.1678, 0.1679, 0.5817], ["C", 0.3338, 0.5003, 0.5814], ["C", 0.4991, 0.8312, 0.581], ["C", 0.4992, 0.3348, 0.5823], ["C", 0.6665, 0.6671, 0.5814], ["C", 0.8335, 0.0026, 0.5821], ["C", 0.6642, 0.167, 0.5815], ["C", 0.8324, 0.4988, 0.582], ["C", 0.9979, 0.8335, 0.5816], ["C", 0.9997, 0.335, 0.5813], ["Si", 0.1673, 0.6674, 0.5407], ["Si", 0.3331, 0.9999, 0.5405], ["Si", 0.1671, 0.1669, 0.5405], ["Si", 0.3337, 0.5001, 0.5404], ["Si", 0.4994, 0.8326, 0.5403], ["Si", 0.4996, 0.3334, 0.5407], ["Si", 0.6665, 0.6666, 0.5403], ["Si", 0.8334, 0.0005, 0.5405], ["Si", 0.6661, 0.1669, 0.5406], ["Si", 0.833, 0.4993, 0.5406], ["Si", 0.9994, 0.8332, 0.5405], ["Si", 0.9997, 0.3337, 0.5404], ["C", 0.1667, 0.5, 0.5267], ["C", 0.3333, 0.8333, 0.5267], ["C", 0.1667, 1.0, 0.5267], ["C", 0.3333, 0.3333, 0.5267], ["C", 0.5, 0.6667, 0.5267], ["C", 0.5, 0.1667, 0.5267], ["C", 0.6667, 0.5, 0.5267], ["C", 0.8333, 0.8333, 0.5267], ["C", 0.6667, 1.0, 0.5267], ["C", 0.8333, 0.3333, 0.5267], ["C", 0.0, 0.6667, 0.5267], ["C", 0.0, 0.1667, 0.5267], ["Si", 0.1667, 0.5, 0.4856], ["Si", 0.3333, 0.8333, 0.4856], ["Si", 0.1667, 1.0, 0.4856], ["Si", 0.3333, 0.3333, 0.4856], ["Si", 0.5, 0.6667, 0.4856], ["Si", 0.5, 0.1667, 0.4856], ["Si", 0.6667, 0.5, 0.4856], ["Si", 0.8333, 0.8333, 0.4856], ["Si", 0.6667, 1.0, 0.4856], ["Si", 0.8333, 0.3333, 0.4856], ["Si", 0.0, 0.6667, 0.4856], ["Si", 0.0, 0.1667, 0.4856], ["C", 0.1667, 0.6667, 0.4719], ["C", 0.3333, 0.0, 0.4719], ["C", 0.1667, 0.1667, 0.4719], ["C", 0.3333, 0.5, 0.4719], ["C", 0.5, 0.8333, 0.4719], ["C", 0.5, 0.3333, 0.4719], ["C", 0.6667, 0.6667, 0.4719], ["C", 0.8333, 0.0, 0.4719], ["C", 0.6667, 0.1667, 0.4719], ["C", 0.8333, 0.5, 0.4719], ["C", 0.0, 0.8333, 0.4719], ["C", 0.0, 0.3333, 0.4719], ["Si", 0.1667, 0.6667, 0.4309], ["Si", 0.3333, 0.0, 0.4309], ["Si", 0.1667, 0.1667, 0.4309], ["Si", 0.3333, 0.5, 0.4309], ["Si", 0.5, 0.8333, 0.4309], ["Si", 0.5, 0.3333, 0.4309], ["Si", 0.6667, 0.6667, 0.4309], ["Si", 0.8333, 0.0, 0.4309], ["Si", 0.6667, 0.1667, 0.4309], ["Si", 0.8333, 0.5, 0.4309], ["Si", 0.0, 0.8333, 0.4309], ["Si", 0.0, 0.3333, 0.4309], ["C", 1.0, 0.5, 0.4174], ["C", 0.1667, 0.8333, 0.4174], ["C", 0.0, 0.0, 0.4174], ["C", 0.1667, 0.3333, 0.4174], ["C", 0.3333, 0.6667, 0.4174], ["C", 0.3333, 0.1667, 0.4174], ["C", 0.5, 0.5, 0.4174], ["C", 0.6667, 0.8333, 0.4174], ["C", 0.5, 1.0, 0.4174], ["C", 0.6667, 0.3333, 0.4174], ["C", 0.8333, 0.6667, 0.4174], ["C", 0.8333, 0.1667, 0.4174], ["Si", 1.0, 0.5, 0.3763], ["Si", 0.1667, 0.8333, 0.3763], ["Si", 0.0, 0.0, 0.3763], ["Si", 0.1667, 0.3333, 0.3763], ["Si", 0.3333, 0.6667, 0.3763], ["Si", 0.3333, 0.1667, 0.3763], ["Si", 0.5, 0.5, 0.3763], ["Si", 0.6667, 0.8333, 0.3763], ["Si", 0.5, 1.0, 0.3763], ["Si", 0.6667, 0.3333, 0.3763], ["Si", 0.8333, 0.6667, 0.3763], ["Si", 0.8333, 0.1667, 0.3763], ["C", 0.1667, 0.6667, 0.3626], ["C", 0.3333, 0.0, 0.3626], ["C", 0.1667, 0.1667, 0.3626], ["C", 0.3333, 0.5, 0.3626], ["C", 0.5, 0.8333, 0.3626], ["C", 0.5, 0.3333, 0.3626], ["C", 0.6667, 0.6667, 0.3626], ["C", 0.8333, 0.0, 0.3626], ["C", 0.6667, 0.1667, 0.3626], ["C", 0.8333, 0.5, 0.3626], ["C", 0.0, 0.8333, 0.3626], ["C", 0.0, 0.3333, 0.3626], ["H", 0.1667, 0.6667, 0.3393], ["H", 0.3333, 0.0, 0.3393], ["H", 0.1667, 0.1667, 0.3393], ["H", 0.3333, 0.5, 0.3393], ["H", 0.5, 0.8333, 0.3393], ["H", 0.5, 0.3333, 0.3393], ["H", 0.6667, 0.6667, 0.3393], ["H", 0.8333, 0.0, 0.3393], ["H", 0.6667, 0.1667, 0.3393], ["H", 0.8333, 0.5, 0.3393], ["H", 0.0, 0.8333, 0.3393], ["H", 0.0, 0.3333, 0.3393], ["Si", 0.0016, 0.5014, 0.9987], ["Si", 0.1687, 0.8307, 0.9993], ["Si", 0.0021, 0.0, 0.0003], ["Si", 0.1665, 0.3323, 0.0001], ["Si", 0.3352, 0.6656, 0.0012], ["Si", 0.3333, 0.1655, 0.0001], ["Si", 0.4977, 0.4971, 0.9993], ["Si", 0.6636, 0.8326, 0.0004], ["Si", 0.5013, 0.0002, 0.9992], ["Si", 0.6681, 0.333, 0.9998], ["Si", 0.8331, 0.6656, 0.9985], ["Si", 0.8325, 0.1651, 0.0001], ["C", 0.1671, 0.6654, 0.0136], ["C", 0.3337, 0.9987, 0.013], ["C", 0.167, 0.1664, 0.0137], ["C", 0.3329, 0.4978, 0.0138], ["C", 0.5001, 0.8342, 0.0139], ["C", 0.5005, 0.3324, 0.0133], ["C", 0.6662, 0.6655, 0.0124], ["C", 0.8337, 0.9983, 0.0135], ["C", 0.6668, 0.1661, 0.0135], ["C", 0.8348, 0.5009, 0.0126], ["C", 0.0008, 0.8318, 0.0125], ["C", 0.0001, 0.3339, 0.0128], ["Si", 0.1663, 0.6663, 0.0545], ["Si", 0.3335, 0.9996, 0.0543], ["Si", 0.1667, 0.1666, 0.0547], ["Si", 0.333, 0.4991, 0.0547], ["Si", 0.5001, 0.8339, 0.0547], ["Si", 0.4999, 0.333, 0.0544], ["Si", 0.6665, 0.6662, 0.0541], ["Si", 0.8333, 0.9996, 0.0546], ["Si", 0.6664, 0.1664, 0.0545], ["Si", 0.8337, 0.5004, 0.0542], ["Si", 0.0, 0.8328, 0.0542], ["Si", 0.0, 0.3338, 0.0543], ["C", 0.1667, 0.5, 0.0682], ["C", 0.3333, 0.8333, 0.0682], ["C", 0.1667, 1.0, 0.0682], ["C", 0.3333, 0.3333, 0.0682], ["C", 0.5, 0.6667, 0.0682], ["C", 0.5, 0.1667, 0.0682], ["C", 0.6667, 0.5, 0.0682], ["C", 0.8333, 0.8333, 0.0682], ["C", 0.6667, 1.0, 0.0682], ["C", 0.8333, 0.3333, 0.0682], ["C", 0.0, 0.6667, 0.0682], ["C", 0.0, 0.1667, 0.0682], ["Si", 0.1667, 0.5, 0.1093], ["Si", 0.3333, 0.8333, 0.1093], ["Si", 0.1667, 1.0, 0.1093], ["Si", 0.3333, 0.3333, 0.1093], ["Si", 0.5, 0.6667, 0.1093], ["Si", 0.5, 0.1667, 0.1093], ["Si", 0.6667, 0.5, 0.1093], ["Si", 0.8333, 0.8333, 0.1093], ["Si", 0.6667, 1.0, 0.1093], ["Si", 0.8333, 0.3333, 0.1093], ["Si", 0.0, 0.6667, 0.1093], ["Si", 0.0, 0.1667, 0.1093], ["C", 0.1667, 0.6667, 0.123], ["C", 0.3333, 0.0, 0.123], ["C", 0.1667, 0.1667, 0.123], ["C", 0.3333, 0.5, 0.123], ["C", 0.5, 0.8333, 0.123], ["C", 0.5, 0.3333, 0.123], ["C", 0.6667, 0.6667, 0.123], ["C", 0.8333, 0.0, 0.123], ["C", 0.6667, 0.1667, 0.123], ["C", 0.8333, 0.5, 0.123], ["C", 0.0, 0.8333, 0.123], ["C", 0.0, 0.3333, 0.123], ["Si", 0.1667, 0.6667, 0.164], ["Si", 0.3333, 0.0, 0.164], ["Si", 0.1667, 0.1667, 0.164], ["Si", 0.3333, 0.5, 0.164], ["Si", 0.5, 0.8333, 0.164], ["Si", 0.5, 0.3333, 0.164], ["Si", 0.6667, 0.6667, 0.164], ["Si", 0.8333, 0.0, 0.164], ["Si", 0.6667, 0.1667, 0.164], ["Si", 0.8333, 0.5, 0.164], ["Si", 0.0, 0.8333, 0.164], ["Si", 0.0, 0.3333, 0.164], ["C", 1.0, 0.5, 0.1775], ["C", 0.1667, 0.8333, 0.1775], ["C", 0.0, 0.0, 0.1775], ["C", 0.1667, 0.3333, 0.1775], ["C", 0.3333, 0.6667, 0.1775], ["C", 0.3333, 0.1667, 0.1775], ["C", 0.5, 0.5, 0.1775], ["C", 0.6667, 0.8333, 0.1775], ["C", 0.5, 1.0, 0.1775], ["C", 0.6667, 0.3333, 0.1775], ["C", 0.8333, 0.6667, 0.1775], ["C", 0.8333, 0.1667, 0.1775], ["Si", 1.0, 0.5, 0.2186], ["Si", 0.1667, 0.8333, 0.2186], ["Si", 0.0, 0.0, 0.2186], ["Si", 0.1667, 0.3333, 0.2186], ["Si", 0.3333, 0.6667, 0.2186], ["Si", 0.3333, 0.1667, 0.2186], ["Si", 0.5, 0.5, 0.2186], ["Si", 0.6667, 0.8333, 0.2186], ["Si", 0.5, 1.0, 0.2186], ["Si", 0.6667, 0.3333, 0.2186], ["Si", 0.8333, 0.6667, 0.2186], ["Si", 0.8333, 0.1667, 0.2186], ["C", 0.1667, 0.6667, 0.2323], ["C", 0.3333, 0.0, 0.2323], ["C", 0.1667, 0.1667, 0.2323], ["C", 0.3333, 0.5, 0.2323], ["C", 0.5, 0.8333, 0.2323], ["C", 0.5, 0.3333, 0.2323], ["C", 0.6667, 0.6667, 0.2323], ["C", 0.8333, 0.0, 0.2323], ["C", 0.6667, 0.1667, 0.2323], ["C", 0.8333, 0.5, 0.2323], ["C", 0.0, 0.8333, 0.2323], ["C", 0.0, 0.3333, 0.2323], ["H", 0.1667, 0.6667, 0.2556], ["H", 0.3333, 0.0, 0.2556], ["H", 0.1667, 0.1667, 0.2556], ["H", 0.3333, 0.5, 0.2556], ["H", 0.5, 0.8333, 0.2556], ["H", 0.5, 0.3333, 0.2556], ["H", 0.6667, 0.6667, 0.2556], ["H", 0.8333, 0.0, 0.2556], ["H", 0.6667, 0.1667, 0.2556], ["H", 0.8333, 0.5, 0.2556], ["H", 0.0, 0.8333, 0.2556], ["H", 0.0, 0.3333, 0.2556], ["O", 0.1506, 0.8423, 0.6311], ["Zr", 0.5146, 0.1995, 0.7186], ["O", 0.1615, 0.1941, 0.9154], ["O", 0.2696, 0.6687, 0.735], ["O", 0.837, 0.16, 0.9648], ["O", 0.627, 0.1035, 0.9089], ["Zn", 0.6476, 0.6935, 0.7501], ["O", 0.3792, 0.8253, 0.9152], ["O", 0.6149, 0.2421, 0.854], ["O", 0.0065, 0.0007, 0.9639], ["Zn", 0.1091, 0.4707, 0.8848], ["O", 0.4341, 0.8721, 0.856], ["Zn", 0.4676, 0.1897, 0.8237], ["O", 0.4048, 0.3206, 0.8076], ["O", 0.7576, 0.4299, 0.9014], ["Zn", 0.6635, 0.0244, 0.7003], ["Zn", 0.8153, 0.3084, 0.6617], ["O", 0.4956, 0.9817, 0.6299], ["Zn", 0.5701, 0.3716, 0.8819], ["Zn", 0.4681, 0.3608, 0.7686], ["Zn", 0.5189, 0.1822, 0.9422], ["O", 0.1727, 0.1869, 0.6884], ["O", 0.4808, 0.0083, 0.7366], ["O", 0.3379, 0.6531, 0.6315], ["O", 0.4455, 0.276, 0.9152], ["O", 0.0103, 0.51, 0.6312], ["O", 0.3338, 0.515, 0.6837], ["O", 0.1628, 0.8484, 0.738], ["O", 0.3028, 0.0613, 0.8507], ["Zn", 0.3663, 0.9543, 0.8851], ["O", 0.956, 0.3004, 0.9062], ["O", 0.1729, 0.8243, 0.9631], ["O", 0.6543, 0.3305, 0.6321], ["O", 0.9624, 0.9938, 0.7334], ["Zr", 0.1317, 0.0085, 0.7501], ["O", 0.1159, 0.7589, 0.8363], ["Zr", 0.9813, 0.1746, 0.9349], ["Zn", 0.2748, 0.1587, 0.8863], ["Zn", 0.3335, 0.8513, 0.8202], ["O", 0.6355, 0.1857, 0.6853], ["O", 0.3297, 0.1628, 0.9643], ["O", 0.4889, 0.8379, 0.6889], ["Zn", 0.1785, 0.9962, 0.9425], ["O", 0.4921, 0.3544, 0.6935], ["Zr", 0.2737, 0.3615, 0.8339], ["O", 0.1281, 0.3, 0.7392], ["O", 0.8086, 0.9796, 0.6872], ["O", 0.3385, 0.6661, 0.9661], ["Zn", 0.7905, 0.9089, 0.8778], ["Zn", 0.9611, 0.1619, 0.71], ["O", 0.8263, 0.503, 0.6778], ["Zn", 0.4061, 0.6907, 0.8781], ["Zr", 0.097, 0.9549, 0.8349], ["Zr", 0.1702, 0.0402, 0.662], ["O", 0.196, 0.95, 0.9022], ["O", 0.5887, 0.8201, 0.7665], ["Zn", 0.8248, 0.8298, 0.9466], ["Zn", 0.9358, 0.1959, 0.8306], ["O", 0.6643, 0.8336, 0.6302], ["O", 0.3301, 0.1973, 0.7404], ["Zn", 0.8493, 0.8274, 0.7054], ["Zr", 0.6406, 0.4856, 0.6624], ["O", 0.6742, 0.3362, 0.9643], ["Zn", 0.4894, 0.1217, 0.6525], ["Zr", 0.9971, 0.6792, 0.6588], ["Zr", 0.1518, 0.4712, 0.6597], ["Zr", 0.079, 0.5428, 0.8188], ["Zn", 0.1323, 0.6824, 0.7607], ["O", 0.9332, 0.8519, 0.8636], ["O", 0.1202, 0.3809, 0.8044], ["O", 0.784, 0.0791, 0.859], ["Zr", 0.7782, 0.27, 0.8824], ["O", 0.5106, 0.0401, 0.8038], ["O", 0.8324, 0.6662, 0.9619], ["O", 0.5123, 0.5161, 0.6317], ["O", 0.3329, 0.027, 0.6872], ["Zr", 0.3057, 0.826, 0.7073], ["O", 0.1648, 0.343, 0.63], ["Zn", 0.0467, 0.7657, 0.8807], ["O", 0.5946, 0.7873, 0.8957], ["O", 0.2677, 0.6858, 0.7949], ["Zr", 0.3355, 0.3823, 0.933], ["O", 0.2541, 0.54, 0.8515], ["O", 0.9636, 0.54, 0.7822], ["O", 0.509, 0.0049, 0.9634], ["O", 0.6559, 0.6646, 0.6815], ["O", 0.8283, 0.1753, 0.6308], ["O", 0.0749, 0.628, 0.901], ["O", 0.9879, 0.3259, 0.6827], ["O", 0.8267, 0.6518, 0.6308], ["Zr", 0.5915, 0.9188, 0.9294], ["O", 0.0085, 0.5167, 0.9625], ["Zn", 0.609, 0.0373, 0.8402], ["Zn", 0.8074, 0.5196, 0.7566], ["O", 0.3325, 0.1576, 0.6315], ["O", 0.6283, 0.338, 0.752], ["O", 0.2735, 0.5192, 0.9139], ["O", 0.164, 0.6694, 0.6789], ["O", 0.1627, 0.3229, 0.9639], ["Zn", 0.8388, 0.0145, 0.6473], ["Zn", 0.3816, 0.6503, 0.765], ["Zn", 0.9976, 0.2569, 0.7698], ["O", 0.4813, 0.4869, 0.9639], ["O", 0.0981, 0.9739, 0.7924], ["O", 0.6584, 0.8353, 0.9645], ["O", 0.8322, 0.9757, 0.919], ["O", 0.1039, 0.1629, 0.8415], ["O", 0.9473, 0.393, 0.8496], ["Zn", 0.8269, 0.4922, 0.9413], ["O", 0.8312, 0.1408, 0.7934], ["O", 0.7782, 0.1331, 0.7357], ["Zr", 0.3046, 0.3622, 0.7143], ["O", 0.8067, 0.6819, 0.7401], ["Zr", 0.2011, 0.6703, 0.9372], ["Zr", 0.6443, 0.0296, 0.768], ["Zr", 0.5117, 0.7062, 0.6608], ["O", 0.3985, 0.3763, 0.8674], ["O", 0.0154, 0.8491, 0.6813], ["O", 0.0083, 0.0111, 0.6309], ["O", 0.4461, 0.5146, 0.7494]]}, "definitions": "The barrier for holes is the channel's valence edge less the insulator's, and that for electrons is the insulator's conduction edge less the channel's. By our own rule, the glass's valence edge passes over one filled level for every 20 anions, which in oxides usually puts it 0.2 to 0.7 eV under the highest, and with nitrogen can put it further. Its conduction edge passes over up to as many empty levels that are spread over fewer than ten atoms.", "run_times": ["r²SCAN and HSE06 on the channel's crystal (8 atoms): 8 s on 16 vCPUs (Intel Xeon).", "melt, quench and vibrations of the glass with PET-MAD, 6 runs (120 atoms): 1,782 to 2,508 s each on 4 vCPUs (AMD EPYC).", "r²SCAN relaxation of the glass in the DFT code, 6 runs (120 atoms): 256 to 1,045 s each on 16 vCPUs (Intel Xeon).", "levels of the glass in the DFT code, once with HSE06 and twice with dielectric-dependent PBE0, 6 runs (120 atoms): 547 to 1,359 s each on 16 vCPUs (Intel Xeon).", "melt and quench of the insulator on the channel with PET-MAD, 10 runs (288 atoms): 636 to 2,735 s each on 16 vCPUs (AMD EPYC, Intel Xeon).", "r²SCAN relaxation of the stack in the DFT code, 10 runs (384 atoms): 266 to 591 s each on 16 vCPUs (Intel Xeon)."]}